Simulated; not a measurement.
{"material": "amorphous Nb₁O₁.₈₂N₀.₄₅ on 4H-SiC", "family": "amorphous insulators on GaN and silicon carbide", "design": {"channel": "4H-SiC", "host": "Nb", "guest": null, "share": 0.4, "nitrogen": 0.2}, "what": "band alignment of amorphous Nb₁O₁.₈₂N₀.₄₅ on 4H-SiC(0001)", "method": "The line-up is the mean of 10 stacks in r²SCAN, and the insulator's edges are the median of 6 vibrating cells in dielectric-dependent PBE0. All were quenched with the learned potential PET-MAD. The channel's edges are HSE06's, with spin–orbit coupling. The code is our DFT code, but for the channel's lattice and spin–orbit shift and the permittivity, which are VASP's. The interfaces are abrupt, with no interlayer. A stack has a gap if r²SCAN gives it over 0.3 eV at its one k-point. The others are averaged in, and the barriers are unsound if they are the majority. The optical permittivity is from r²SCAN in VASP.", "check_against_measurements": {"summary": "Barriers for holes were compared with 18 photoemission values from three groups, mostly of simple oxides on GaN. A change of insulator within one group's values was 0.63 eV off, against 1.03 eV for predicting no change, but among the metal oxides alone it was hardly better than predicting no change. Barriers for electrons failed the same check (1.6 eV off, no better than no change), and oxynitrides, the interface's own dipole and the other properties are unchecked.", "properties": {"barrier for holes": {"bar": "missed, with an error in a change of 0.63 eV, where 0.5 was allowed and predicting no change gives 1.03", "least_change_taken_as_resolved": "0.65 eV"}}, "failed": {"barrier for electrons": "an error in a change of 1.63 eV, against a bar of 0.50 and 1.60 for predicting no change"}}, "known_limit": "Against 12 measured cases on GaN and SiC, ten of this method's conduction edges were within about 0.8 eV, as often high as low. MgO's was about 3 eV too low, and that of an oxide of Al and Ti 1.5 eV too high. So a change in the barrier for electrons between insulators was no better than predicting none.", "caveats": ["By our own rule, a cell is partly crystallised if its cations' strongest Bragg peak is over half a perfect crystal's. Glassy ones have 0.15 to 0.4 of it, and some lie between.", "The hybrid's gaps of these glasses can miss those of real films by about 2 eV either way. Silica's is 9.9 eV against a measured 8.9 (Afanas'ev and Stesmans, 2000), and MgO's barriers on GaN are 2.3 eV for holes and 0.1 for electrons, against a measured 1.2 and 2.8 (Supardan and colleagues, 2019)."], "percent_of_stacks_with_a_gap": 100.0, "channel_gap_ev": 3.137, "values": {"electron_barrier_ev": -0.713, "hole_barrier_ev": 1.318, "insulator_gap_ev": 3.742}, "standard_errors_of_sampling": {"electron_barrier_ev": 0.096, "hole_barrier_ev": 0.121, "insulator_gap_ev": 0.17}, "partly_crystallised_but_counted_with_the_rest": {"stacks": "0 of 10", "cells_of_the_glass": "0 of 6"}, "definitions": "The barrier for holes is the channel's valence edge less the insulator's, and that for electrons is the insulator's conduction edge less the channel's. By our own rule, the glass's valence edge passes over one filled level for every 20 anions, which in oxides usually puts it 0.2 to 0.7 eV under the highest, and with nitrogen can put it further. Its conduction edge passes over up to as many empty levels that are spread over fewer than ten atoms.", "run_times": ["r²SCAN and HSE06 on the channel's crystal in our DFT code (8 atoms): 8 s on 16 vCPUs (Intel Xeon).", "melt, quench and vibrations of the glass with PET-MAD, 6 runs (101 atoms): 862 to 1,415 s each on 4 vCPUs (AMD EPYC, Intel Xeon).", "r²SCAN relaxation of the glass in our DFT code, 6 runs (101 atoms): 266 to 658 s each on 16 vCPUs (AMD EPYC).", "levels of the glass in our DFT code, once with HSE06 and twice with dielectric-dependent PBE0, 6 runs (101 atoms): 251 to 495 s each on 16 vCPUs (AMD EPYC, Intel Xeon).", "melt and quench of the insulator on the channel with PET-MAD, 10 runs (274 atoms): 786 to 1,863 s each on 16 vCPUs (AMD EPYC, Intel Xeon).", "r²SCAN relaxation of the stack in our DFT code, 10 runs (370 atoms): 234 to 941 s each on 16 vCPUs (AMD EPYC, Intel Xeon)."]}